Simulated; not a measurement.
{"material": "amorphous La₀.₈Hf₀.₂O₀.₉₇N₀.₄₂ on 4H-SiC", "family": "amorphous insulators on GaN and silicon carbide", "design": {"channel": "4H-SiC", "host": "La", "guest": "Hf", "share": 0.2, "nitrogen": 0.3}, "what": "one periodic stack of partly crystallised La₀.₈Hf₀.₂O₀.₉₇N₀.₄₂ and 4H-SiC(0001), with two interfaces", "formula": "Hf7La28C120H24N18O41Si120", "method": "Quenched from the melt with the learned potential PET-MAD, and partly relaxed in r²SCAN with the channel's inner planes held. The barriers use this stack's line-up, HSE06 edges for the channel, and dielectric-dependent PBE0 edges for the vibrating glass. The channel is two mirrored halves, whose backs are capped with hydrogen and face each other across a gap.", "check_against_measurements": {"summary": "Barriers for holes were compared with 18 photoemission values from three groups, mostly of simple oxides on GaN. A change of insulator within one group's values was 0.63 eV off, against 1.03 eV for predicting no change, but among the metal oxides alone it was hardly better than predicting no change. Barriers for electrons failed the same check (1.6 eV off, no better than no change), and oxynitrides, the interface's own dipole and the other properties are unchecked.", "properties": {"barrier for holes": {"bar": "missed, with an error in a change of 0.63 eV, where 0.5 was allowed and predicting no change gives 1.03", "least_change_taken_as_resolved": "0.65 eV"}}, "failed": {"barrier for electrons": "an error in a change of 1.63 eV, against a bar of 0.50 and 1.60 for predicting no change"}}, "known_limit": "Against 12 measured cases on GaN and SiC, ten of this method's conduction edges were within about 0.8 eV, as often high as low. MgO's was about 3 eV too low, and that of an oxide of Al and Ti 1.5 eV too high. So a change in the barrier for electrons between insulators was no better than predicting none.", "caveats": ["By our own rule, a cell is partly crystallised if its cations' strongest Bragg peak is over half a perfect crystal's. Glassy ones have 0.15 to 0.4 of it, and some lie between.", "The hybrid's gaps of these glasses can miss those of real films by about 2 eV either way. Silica's is 9.9 eV against a measured 8.9 (Afanas'ev and Stesmans, 2000), and MgO's barriers on GaN are 2.3 eV for holes and 0.1 for electrons, against a measured 1.2 and 2.8 (Supardan and colleagues, 2019)."], "quench_ps": 13.8, "partly_crystallised": true, "strongest_bragg_peak_of_the_cations": 0.55, "barriers_ev": {"electrons": -0.286, "holes": 0.512}, "r2scan_gap_at_one_k_point_ev": 0.614, "largest_force_left_ev_angstrom": 0.073, "structure_from_learned_potential": {"lattice_angstrom": [[9.228, 5.328, 0.0], [-9.228, 5.328, 0.0], [0.0, 0.0, 45.957]], "sites_fractional": [["Si", 0.9976, 0.5144, 0.5991], ["Si", 0.1746, 0.8367, 0.5964], ["Si", 0.0095, 0.997, 0.5991], ["Si", 0.1652, 0.3316, 0.5981], ["Si", 0.3257, 0.6599, 0.5964], ["Si", 0.337, 0.1669, 0.5892], ["Si", 0.4924, 0.4957, 0.5957], ["Si", 0.6569, 0.8281, 0.5976], ["Si", 0.5014, 0.0029, 0.596], ["Si", 0.6678, 0.3388, 0.5949], ["Si", 0.8281, 0.6689, 0.5997], ["Si", 0.8358, 0.1784, 0.6008], ["C", 0.1671, 0.669, 0.5822], ["C", 0.3375, 0.0003, 0.5808], ["C", 0.1667, 0.1662, 0.5821], ["C", 0.3292, 0.4972, 0.5821], ["C", 0.495, 0.8326, 0.5833], ["C", 0.502, 0.3363, 0.5806], ["C", 0.6613, 0.6657, 0.5833], ["C", 0.8343, 0.0015, 0.5871], ["C", 0.668, 0.1692, 0.5832], ["C", 0.8307, 0.5052, 0.5828], ["C", 0.0016, 0.8308, 0.5836], ["C", 0.0002, 0.3399, 0.5848], ["Si", 0.1661, 0.6664, 0.5417], ["Si", 0.3338, 0.9995, 0.5403], ["Si", 0.166, 0.1664, 0.5412], ["Si", 0.3321, 0.4995, 0.5416], ["Si", 0.499, 0.833, 0.5419], ["Si", 0.5006, 0.3343, 0.5402], ["Si", 0.6661, 0.6667, 0.5421], ["Si", 0.834, 0.0007, 0.5435], ["Si", 0.6679, 0.1671, 0.5419], ["Si", 0.8336, 0.5016, 0.542], ["Si", 0.9996, 0.8322, 0.5425], ["Si", 0.9998, 0.3348, 0.5431], ["C", 0.1667, 0.5, 0.5279], ["C", 0.3333, 0.8333, 0.5279], ["C", 0.1667, 1.0, 0.5279], ["C", 0.3333, 0.3333, 0.5279], ["C", 0.5, 0.6667, 0.5279], ["C", 0.5, 0.1667, 0.5279], ["C", 0.6667, 0.5, 0.5279], ["C", 0.8333, 0.8333, 0.5279], ["C", 0.6667, 1.0, 0.5279], ["C", 0.8333, 0.3333, 0.5279], ["C", 0.0, 0.6667, 0.5279], ["C", 0.0, 0.1667, 0.5279], ["Si", 0.1667, 0.5, 0.4867], ["Si", 0.3333, 0.8333, 0.4867], ["Si", 0.1667, 1.0, 0.4867], ["Si", 0.3333, 0.3333, 0.4867], ["Si", 0.5, 0.6667, 0.4867], ["Si", 0.5, 0.1667, 0.4867], ["Si", 0.6667, 0.5, 0.4867], ["Si", 0.8333, 0.8333, 0.4867], ["Si", 0.6667, 1.0, 0.4867], ["Si", 0.8333, 0.3333, 0.4867], ["Si", 0.0, 0.6667, 0.4867], ["Si", 0.0, 0.1667, 0.4867], ["C", 0.1667, 0.6667, 0.473], ["C", 0.3333, 0.0, 0.473], ["C", 0.1667, 0.1667, 0.473], ["C", 0.3333, 0.5, 0.473], ["C", 0.5, 0.8333, 0.473], ["C", 0.5, 0.3333, 0.473], ["C", 0.6667, 0.6667, 0.473], ["C", 0.8333, 0.0, 0.473], ["C", 0.6667, 0.1667, 0.473], ["C", 0.8333, 0.5, 0.473], ["C", 0.0, 0.8333, 0.473], ["C", 0.0, 0.3333, 0.473], ["Si", 0.1667, 0.6667, 0.4319], ["Si", 0.3333, 0.0, 0.4319], ["Si", 0.1667, 0.1667, 0.4319], ["Si", 0.3333, 0.5, 0.4319], ["Si", 0.5, 0.8333, 0.4319], ["Si", 0.5, 0.3333, 0.4319], ["Si", 0.6667, 0.6667, 0.4319], ["Si", 0.8333, 0.0, 0.4319], ["Si", 0.6667, 0.1667, 0.4319], ["Si", 0.8333, 0.5, 0.4319], ["Si", 0.0, 0.8333, 0.4319], ["Si", 0.0, 0.3333, 0.4319], ["C", 1.0, 0.5, 0.4184], ["C", 0.1667, 0.8333, 0.4184], ["C", 0.0, 0.0, 0.4184], ["C", 0.1667, 0.3333, 0.4184], ["C", 0.3333, 0.6667, 0.4184], ["C", 0.3333, 0.1667, 0.4184], ["C", 0.5, 0.5, 0.4184], ["C", 0.6667, 0.8333, 0.4184], ["C", 0.5, 1.0, 0.4184], ["C", 0.6667, 0.3333, 0.4184], ["C", 0.8333, 0.6667, 0.4184], ["C", 0.8333, 0.1667, 0.4184], ["Si", 1.0, 0.5, 0.3772], ["Si", 0.1667, 0.8333, 0.3772], ["Si", 0.0, 0.0, 0.3772], ["Si", 0.1667, 0.3333, 0.3772], ["Si", 0.3333, 0.6667, 0.3772], ["Si", 0.3333, 0.1667, 0.3772], ["Si", 0.5, 0.5, 0.3772], ["Si", 0.6667, 0.8333, 0.3772], ["Si", 0.5, 1.0, 0.3772], ["Si", 0.6667, 0.3333, 0.3772], ["Si", 0.8333, 0.6667, 0.3772], ["Si", 0.8333, 0.1667, 0.3772], ["C", 0.1667, 0.6667, 0.3634], ["C", 0.3333, 0.0, 0.3634], ["C", 0.1667, 0.1667, 0.3634], ["C", 0.3333, 0.5, 0.3634], ["C", 0.5, 0.8333, 0.3634], ["C", 0.5, 0.3333, 0.3634], ["C", 0.6667, 0.6667, 0.3634], ["C", 0.8333, 0.0, 0.3634], ["C", 0.6667, 0.1667, 0.3634], ["C", 0.8333, 0.5, 0.3634], ["C", 0.0, 0.8333, 0.3634], ["C", 0.0, 0.3333, 0.3634], ["H", 0.1667, 0.6667, 0.3401], ["H", 0.3333, 0.0, 0.3401], ["H", 0.1667, 0.1667, 0.3401], ["H", 0.3333, 0.5, 0.3401], ["H", 0.5, 0.8333, 0.3401], ["H", 0.5, 0.3333, 0.3401], ["H", 0.6667, 0.6667, 0.3401], ["H", 0.8333, 0.0, 0.3401], ["H", 0.6667, 0.1667, 0.3401], ["H", 0.8333, 0.5, 0.3401], ["H", 0.0, 0.8333, 0.3401], ["H", 0.0, 0.3333, 0.3401], ["Si", 0.0014, 0.5029, 0.0034], ["Si", 0.1716, 0.8359, 0.0004], ["Si", 0.0036, 0.0041, 0.9974], ["Si", 0.1672, 0.3359, 0.9999], ["Si", 0.3314, 0.6644, 0.9988], ["Si", 0.3389, 0.1676, 0.9998], ["Si", 0.493, 0.4954, 0.0003], ["Si", 0.6659, 0.8319, 0.9977], ["Si", 0.5025, 0.0037, 0.0], ["Si", 0.6701, 0.3421, 0.0008], ["Si", 0.8395, 0.6709, 0.9992], ["Si", 0.8329, 0.1731, 0.9987], ["C", 0.1693, 0.669, 0.0144], ["C", 0.3359, 0.0012, 0.0144], ["C", 0.1691, 0.1685, 0.0128], ["C", 0.3313, 0.501, 0.0144], ["C", 0.5002, 0.8331, 0.0126], ["C", 0.501, 0.3348, 0.0146], ["C", 0.667, 0.6655, 0.0123], ["C", 0.8339, 0.0026, 0.0115], ["C", 0.6682, 0.1717, 0.0137], ["C", 0.8365, 0.5056, 0.0148], ["C", 0.0035, 0.838, 0.013], ["C", 0.0001, 0.3338, 0.0142], ["Si", 0.1671, 0.6668, 0.0551], ["Si", 0.3338, 0.0003, 0.0549], ["Si", 0.1669, 0.1667, 0.0541], ["Si", 0.333, 0.5003, 0.0549], ["Si", 0.5001, 0.833, 0.054], ["Si", 0.4999, 0.3334, 0.055], ["Si", 0.6667, 0.6666, 0.054], ["Si", 0.8334, 0.0004, 0.0536], ["Si", 0.6669, 0.1673, 0.0546], ["Si", 0.834, 0.5012, 0.0554], ["Si", 0.0005, 0.8346, 0.0543], ["Si", 0.9998, 0.3333, 0.055], ["C", 0.1667, 0.5, 0.0684], ["C", 0.3333, 0.8333, 0.0684], ["C", 0.1667, 1.0, 0.0684], ["C", 0.3333, 0.3333, 0.0684], ["C", 0.5, 0.6667, 0.0684], ["C", 0.5, 0.1667, 0.0684], ["C", 0.6667, 0.5, 0.0684], ["C", 0.8333, 0.8333, 0.0684], ["C", 0.6667, 1.0, 0.0684], ["C", 0.8333, 0.3333, 0.0684], ["C", 0.0, 0.6667, 0.0684], ["C", 0.0, 0.1667, 0.0684], ["Si", 0.1667, 0.5, 0.1096], ["Si", 0.3333, 0.8333, 0.1096], ["Si", 0.1667, 1.0, 0.1096], ["Si", 0.3333, 0.3333, 0.1096], ["Si", 0.5, 0.6667, 0.1096], ["Si", 0.5, 0.1667, 0.1096], ["Si", 0.6667, 0.5, 0.1096], ["Si", 0.8333, 0.8333, 0.1096], ["Si", 0.6667, 1.0, 0.1096], ["Si", 0.8333, 0.3333, 0.1096], ["Si", 0.0, 0.6667, 0.1096], ["Si", 0.0, 0.1667, 0.1096], ["C", 0.1667, 0.6667, 0.1233], ["C", 0.3333, 0.0, 0.1233], ["C", 0.1667, 0.1667, 0.1233], ["C", 0.3333, 0.5, 0.1233], ["C", 0.5, 0.8333, 0.1233], ["C", 0.5, 0.3333, 0.1233], ["C", 0.6667, 0.6667, 0.1233], ["C", 0.8333, 0.0, 0.1233], ["C", 0.6667, 0.1667, 0.1233], ["C", 0.8333, 0.5, 0.1233], ["C", 0.0, 0.8333, 0.1233], ["C", 0.0, 0.3333, 0.1233], ["Si", 0.1667, 0.6667, 0.1644], ["Si", 0.3333, 0.0, 0.1644], ["Si", 0.1667, 0.1667, 0.1644], ["Si", 0.3333, 0.5, 0.1644], ["Si", 0.5, 0.8333, 0.1644], ["Si", 0.5, 0.3333, 0.1644], ["Si", 0.6667, 0.6667, 0.1644], ["Si", 0.8333, 0.0, 0.1644], ["Si", 0.6667, 0.1667, 0.1644], ["Si", 0.8333, 0.5, 0.1644], ["Si", 0.0, 0.8333, 0.1644], ["Si", 0.0, 0.3333, 0.1644], ["C", 1.0, 0.5, 0.1779], ["C", 0.1667, 0.8333, 0.1779], ["C", 0.0, 0.0, 0.1779], ["C", 0.1667, 0.3333, 0.1779], ["C", 0.3333, 0.6667, 0.1779], ["C", 0.3333, 0.1667, 0.1779], ["C", 0.5, 0.5, 0.1779], ["C", 0.6667, 0.8333, 0.1779], ["C", 0.5, 1.0, 0.1779], ["C", 0.6667, 0.3333, 0.1779], ["C", 0.8333, 0.6667, 0.1779], ["C", 0.8333, 0.1667, 0.1779], ["Si", 1.0, 0.5, 0.2191], ["Si", 0.1667, 0.8333, 0.2191], ["Si", 0.0, 0.0, 0.2191], ["Si", 0.1667, 0.3333, 0.2191], ["Si", 0.3333, 0.6667, 0.2191], ["Si", 0.3333, 0.1667, 0.2191], ["Si", 0.5, 0.5, 0.2191], ["Si", 0.6667, 0.8333, 0.2191], ["Si", 0.5, 1.0, 0.2191], ["Si", 0.6667, 0.3333, 0.2191], ["Si", 0.8333, 0.6667, 0.2191], ["Si", 0.8333, 0.1667, 0.2191], ["C", 0.1667, 0.6667, 0.2329], ["C", 0.3333, 0.0, 0.2329], ["C", 0.1667, 0.1667, 0.2329], ["C", 0.3333, 0.5, 0.2329], ["C", 0.5, 0.8333, 0.2329], ["C", 0.5, 0.3333, 0.2329], ["C", 0.6667, 0.6667, 0.2329], ["C", 0.8333, 0.0, 0.2329], ["C", 0.6667, 0.1667, 0.2329], ["C", 0.8333, 0.5, 0.2329], ["C", 0.0, 0.8333, 0.2329], ["C", 0.0, 0.3333, 0.2329], ["H", 0.1667, 0.6667, 0.2562], ["H", 0.3333, 0.0, 0.2562], ["H", 0.1667, 0.1667, 0.2562], ["H", 0.3333, 0.5, 0.2562], ["H", 0.5, 0.8333, 0.2562], ["H", 0.5, 0.3333, 0.2562], ["H", 0.6667, 0.6667, 0.2562], ["H", 0.8333, 0.0, 0.2562], ["H", 0.6667, 0.1667, 0.2562], ["H", 0.8333, 0.5, 0.2562], ["H", 0.0, 0.8333, 0.2562], ["H", 0.0, 0.3333, 0.2562], ["O", 0.1022, 0.374, 0.7136], ["La", 0.6742, 0.3237, 0.7968], ["La", 0.081, 0.4301, 0.6599], ["N", 0.9612, 0.7662, 0.8455], ["N", 0.2107, 0.6324, 0.7587], ["O", 0.2154, 0.863, 0.6309], ["O", 0.8346, 0.3464, 0.9044], ["O", 0.8352, 0.1931, 0.9633], ["O", 0.5941, 0.9954, 0.9062], ["La", 0.6489, 0.0794, 0.8581], ["O", 0.3534, 0.1684, 0.9648], ["O", 0.5285, 0.3736, 0.9109], ["La", 0.6023, 0.2149, 0.9298], ["La", 0.0301, 0.7673, 0.6614], ["La", 0.6251, 0.5164, 0.6652], ["La", 0.9327, 0.4308, 0.7397], ["O", 0.4695, 0.4621, 0.6306], ["La", 0.0581, 0.1227, 0.7253], ["N", 0.8393, 0.0179, 0.8476], ["O", 0.3047, 0.4235, 0.883], ["O", 0.6422, 0.04, 0.6899], ["O", 0.0084, 0.0057, 0.9617], ["N", 0.0401, 0.9953, 0.6356], ["La", 0.2158, 0.9362, 0.8567], ["O", 0.2181, 0.6937, 0.6932], ["Hf", 0.8069, 0.8149, 0.8607], ["O", 0.0197, 0.0049, 0.7716], ["N", 0.875, 0.9161, 0.7033], ["Hf", 0.2101, 0.7791, 0.7307], ["N", 0.3655, 0.6257, 0.8096], ["La", 0.7243, 0.7599, 0.7332], ["O", 0.1594, 0.3398, 0.9647], ["Hf", 0.6379, 0.0656, 0.7333], ["N", 0.1236, 0.6559, 0.9026], ["O", 0.8522, 0.6745, 0.9637], ["Hf", 0.554, 0.6111, 0.809], ["N", 0.9348, 0.4842, 0.7902], ["La", 0.0784, 0.2434, 0.8604], ["N", 0.4043, 0.9784, 0.7387], ["La", 0.8394, 0.981, 0.6566], ["La", 0.9846, 0.766, 0.791], ["O", 0.6375, 0.085, 0.8042], ["Hf", 0.1345, 0.495, 0.8004], ["O", 0.0365, 0.2189, 0.9097], ["O", 0.5069, 0.011, 0.9648], ["La", 0.3594, 0.8341, 0.9309], ["O", 0.2651, 0.0165, 0.9063], ["O", 0.5025, 0.0132, 0.6327], ["Hf", 0.4098, 0.17, 0.72], ["La", 0.4426, 0.7949, 0.6663], ["O", 0.0957, 0.2919, 0.7992], ["N", 0.1683, 0.3135, 0.6346], ["O", 0.6266, 0.8153, 0.6332], ["O", 0.4099, 0.8871, 0.8476], ["O", 0.1041, 0.4848, 0.8447], ["N", 0.8267, 0.1951, 0.6386], ["La", 0.4142, 0.871, 0.7921], ["O", 0.7436, 0.7464, 0.7878], ["O", 0.2223, 0.0549, 0.6982], ["La", 0.8371, 0.0413, 0.7923], ["O", 0.9976, 0.7111, 0.7369], ["La", 0.6499, 0.6062, 0.9342], ["O", 0.6847, 0.3703, 0.9661], ["O", 0.6644, 0.8225, 0.9622], ["O", 0.3151, 0.6551, 0.9636], ["N", 0.5013, 0.4027, 0.8069], ["O", 0.3136, 0.6417, 0.6319], ["O", 0.5179, 0.6397, 0.7005], ["La", 0.26, 0.19, 0.7923], ["N", 0.9989, 0.5526, 0.6349], ["La", 0.4813, 0.3711, 0.8612], ["O", 0.6728, 0.3122, 0.8488], ["La", 0.3488, 0.6433, 0.8628], ["La", 0.8167, 0.0167, 0.9283], ["O", 0.4676, 0.4787, 0.9654], ["O", 0.1828, 0.8316, 0.9653], ["O", 0.6526, 0.3393, 0.6303], ["Hf", 0.6403, 0.1819, 0.6569], ["La", 0.032, 0.4321, 0.9353], ["O", 0.6568, 0.2616, 0.7442], ["La", 0.3262, 0.5065, 0.7327], ["N", 0.5948, 0.6474, 0.852], ["La", 0.2723, 0.2632, 0.9307], ["O", 0.8543, 0.1727, 0.7469], ["N", 0.8115, 0.6771, 0.6365], ["N", 0.5365, 0.2639, 0.6844], ["N", 0.8257, 0.8152, 0.9043], ["La", 0.9278, 0.5282, 0.8672], ["O", 0.2445, 0.1695, 0.8456], ["La", 0.2706, 0.1805, 0.6502], ["La", 0.0417, 0.8396, 0.9279], ["O", 0.6242, 0.8953, 0.7561], ["O", 0.2315, 0.9362, 0.8027], ["N", 0.3254, 0.2806, 0.7422]]}, "structure_after_r2scan": {"lattice_angstrom": [[9.228, 5.328, 0.0], [-9.228, 5.328, 0.0], [0.0, 0.0, 45.957]], "sites_fractional": [["Si", 0.9961, 0.5112, 0.5995], ["Si", 0.171, 0.8345, 0.5961], ["Si", 0.0064, 0.9934, 0.5985], ["Si", 0.1677, 0.3315, 0.5983], ["Si", 0.3257, 0.6598, 0.5962], ["Si", 0.3356, 0.1673, 0.5841], ["Si", 0.4938, 0.4972, 0.5954], ["Si", 0.6569, 0.8268, 0.597], ["Si", 0.5014, 0.0008, 0.596], ["Si", 0.6667, 0.3344, 0.5947], ["Si", 0.8278, 0.6675, 0.599], ["Si", 0.8361, 0.175, 0.6006], ["C", 0.1657, 0.6676, 0.5824], ["C", 0.3366, 0.0004, 0.5813], ["C", 0.1661, 0.1645, 0.5822], ["C", 0.3299, 0.4972, 0.5821], ["C", 0.4945, 0.8316, 0.583], ["C", 0.5016, 0.3355, 0.5806], ["C", 0.6618, 0.665, 0.5828], ["C", 0.8339, 0.9997, 0.5866], ["C", 0.6679, 0.1667, 0.583], ["C", 0.8295, 0.502, 0.5829], ["C", 0.0002, 0.8292, 0.5829], ["C", 0.0013, 0.3382, 0.5852], ["Si", 0.1653, 0.6658, 0.5419], ["Si", 0.3338, 0.9986, 0.5399], ["Si", 0.1651, 0.1663, 0.5406], ["Si", 0.3322, 0.5, 0.5416], ["Si", 0.4992, 0.8328, 0.5418], ["Si", 0.5016, 0.3351, 0.5397], ["Si", 0.666, 0.6667, 0.542], ["Si", 0.8335, 0.9998, 0.5434], ["Si", 0.6683, 0.1666, 0.5419], ["Si", 0.8337, 0.5009, 0.5422], ["Si", 0.9989, 0.8313, 0.5422], ["Si", 0.0002, 0.3351, 0.5433], ["C", 0.1667, 0.5, 0.5279], ["C", 0.3333, 0.8333, 0.5279], ["C", 0.1667, 1.0, 0.5279], ["C", 0.3333, 0.3333, 0.5279], ["C", 0.5, 0.6667, 0.5279], ["C", 0.5, 0.1667, 0.5279], ["C", 0.6667, 0.5, 0.5279], ["C", 0.8333, 0.8333, 0.5279], ["C", 0.6667, 1.0, 0.5279], ["C", 0.8333, 0.3333, 0.5279], ["C", 0.0, 0.6667, 0.5279], ["C", 0.0, 0.1667, 0.5279], ["Si", 0.1667, 0.5, 0.4867], ["Si", 0.3333, 0.8333, 0.4867], ["Si", 0.1667, 1.0, 0.4867], ["Si", 0.3333, 0.3333, 0.4867], ["Si", 0.5, 0.6667, 0.4867], ["Si", 0.5, 0.1667, 0.4867], ["Si", 0.6667, 0.5, 0.4867], ["Si", 0.8333, 0.8333, 0.4867], ["Si", 0.6667, 1.0, 0.4867], ["Si", 0.8333, 0.3333, 0.4867], ["Si", 0.0, 0.6667, 0.4867], ["Si", 0.0, 0.1667, 0.4867], ["C", 0.1667, 0.6667, 0.473], ["C", 0.3333, 0.0, 0.473], ["C", 0.1667, 0.1667, 0.473], ["C", 0.3333, 0.5, 0.473], ["C", 0.5, 0.8333, 0.473], ["C", 0.5, 0.3333, 0.473], ["C", 0.6667, 0.6667, 0.473], ["C", 0.8333, 0.0, 0.473], ["C", 0.6667, 0.1667, 0.473], ["C", 0.8333, 0.5, 0.473], ["C", 0.0, 0.8333, 0.473], ["C", 0.0, 0.3333, 0.473], ["Si", 0.1667, 0.6667, 0.4319], ["Si", 0.3333, 0.0, 0.4319], ["Si", 0.1667, 0.1667, 0.4319], ["Si", 0.3333, 0.5, 0.4319], ["Si", 0.5, 0.8333, 0.4319], ["Si", 0.5, 0.3333, 0.4319], ["Si", 0.6667, 0.6667, 0.4319], ["Si", 0.8333, 0.0, 0.4319], ["Si", 0.6667, 0.1667, 0.4319], ["Si", 0.8333, 0.5, 0.4319], ["Si", 0.0, 0.8333, 0.4319], ["Si", 0.0, 0.3333, 0.4319], ["C", 1.0, 0.5, 0.4184], ["C", 0.1667, 0.8333, 0.4184], ["C", 0.0, 0.0, 0.4184], ["C", 0.1667, 0.3333, 0.4184], ["C", 0.3333, 0.6667, 0.4184], ["C", 0.3333, 0.1667, 0.4184], ["C", 0.5, 0.5, 0.4184], ["C", 0.6667, 0.8333, 0.4184], ["C", 0.5, 1.0, 0.4184], ["C", 0.6667, 0.3333, 0.4184], ["C", 0.8333, 0.6667, 0.4184], ["C", 0.8333, 0.1667, 0.4184], ["Si", 1.0, 0.5, 0.3772], ["Si", 0.1667, 0.8333, 0.3772], ["Si", 0.0, 0.0, 0.3772], ["Si", 0.1667, 0.3333, 0.3772], ["Si", 0.3333, 0.6667, 0.3772], ["Si", 0.3333, 0.1667, 0.3772], ["Si", 0.5, 0.5, 0.3772], ["Si", 0.6667, 0.8333, 0.3772], ["Si", 0.5, 1.0, 0.3772], ["Si", 0.6667, 0.3333, 0.3772], ["Si", 0.8333, 0.6667, 0.3772], ["Si", 0.8333, 0.1667, 0.3772], ["C", 0.1667, 0.6667, 0.3634], ["C", 0.3333, 0.0, 0.3634], ["C", 0.1667, 0.1667, 0.3634], ["C", 0.3333, 0.5, 0.3634], ["C", 0.5, 0.8333, 0.3634], ["C", 0.5, 0.3333, 0.3634], ["C", 0.6667, 0.6667, 0.3634], ["C", 0.8333, 0.0, 0.3634], ["C", 0.6667, 0.1667, 0.3634], ["C", 0.8333, 0.5, 0.3634], ["C", 0.0, 0.8333, 0.3634], ["C", 0.0, 0.3333, 0.3634], ["H", 0.1667, 0.6667, 0.3401], ["H", 0.3333, 0.0, 0.3401], ["H", 0.1667, 0.1667, 0.3401], ["H", 0.3333, 0.5, 0.3401], ["H", 0.5, 0.8333, 0.3401], ["H", 0.5, 0.3333, 0.3401], ["H", 0.6667, 0.6667, 0.3401], ["H", 0.8333, 0.0, 0.3401], ["H", 0.6667, 0.1667, 0.3401], ["H", 0.8333, 0.5, 0.3401], ["H", 0.0, 0.8333, 0.3401], ["H", 0.0, 0.3333, 0.3401], ["Si", 0.0003, 0.501, 0.0092], ["Si", 0.1705, 0.8347, 0.0004], ["Si", 0.0033, 0.0014, 0.9973], ["Si", 0.1694, 0.3324, 0.9996], ["Si", 0.3302, 0.661, 0.9986], ["Si", 0.3382, 0.1644, 0.0001], ["Si", 0.4922, 0.4933, 0.0], ["Si", 0.664, 0.8275, 0.9975], ["Si", 0.5014, 0.0005, 0.9999], ["Si", 0.6662, 0.3388, 0.0011], ["Si", 0.8396, 0.6697, 0.9998], ["Si", 0.8303, 0.17, 0.9979], ["C", 0.1683, 0.6672, 0.0144], ["C", 0.3351, 0.9982, 0.0144], ["C", 0.1683, 0.1656, 0.0128], ["C", 0.331, 0.499, 0.0142], ["C", 0.4989, 0.8301, 0.0123], ["C", 0.499, 0.3329, 0.0148], ["C", 0.6666, 0.6629, 0.0123], ["C", 0.833, 0.0007, 0.0108], ["C", 0.6672, 0.1697, 0.0134], ["C", 0.8347, 0.5026, 0.0151], ["C", 0.0032, 0.8364, 0.0132], ["C", 0.0001, 0.332, 0.0132], ["Si", 0.1678, 0.6675, 0.0558], ["Si", 0.3336, 0.0, 0.0548], ["Si", 0.1672, 0.1662, 0.0541], ["Si", 0.3335, 0.4999, 0.0547], ["Si", 0.5, 0.8322, 0.0539], ["Si", 0.4992, 0.3327, 0.055], ["Si", 0.6665, 0.6662, 0.0539], ["Si", 0.8327, 0.9997, 0.0533], ["Si", 0.6661, 0.1664, 0.0544], ["Si", 0.8329, 0.5006, 0.0561], ["Si", 0.0006, 0.8349, 0.0543], ["Si", 0.9999, 0.3323, 0.0555], ["C", 0.1667, 0.5, 0.0684], ["C", 0.3333, 0.8333, 0.0684], ["C", 0.1667, 1.0, 0.0684], ["C", 0.3333, 0.3333, 0.0684], ["C", 0.5, 0.6667, 0.0684], ["C", 0.5, 0.1667, 0.0684], ["C", 0.6667, 0.5, 0.0684], ["C", 0.8333, 0.8333, 0.0684], ["C", 0.6667, 1.0, 0.0684], ["C", 0.8333, 0.3333, 0.0684], ["C", 0.0, 0.6667, 0.0684], ["C", 0.0, 0.1667, 0.0684], ["Si", 0.1667, 0.5, 0.1096], ["Si", 0.3333, 0.8333, 0.1096], ["Si", 0.1667, 1.0, 0.1096], ["Si", 0.3333, 0.3333, 0.1096], ["Si", 0.5, 0.6667, 0.1096], ["Si", 0.5, 0.1667, 0.1096], ["Si", 0.6667, 0.5, 0.1096], ["Si", 0.8333, 0.8333, 0.1096], ["Si", 0.6667, 1.0, 0.1096], ["Si", 0.8333, 0.3333, 0.1096], ["Si", 0.0, 0.6667, 0.1096], ["Si", 0.0, 0.1667, 0.1096], ["C", 0.1667, 0.6667, 0.1233], ["C", 0.3333, 0.0, 0.1233], ["C", 0.1667, 0.1667, 0.1233], ["C", 0.3333, 0.5, 0.1233], ["C", 0.5, 0.8333, 0.1233], ["C", 0.5, 0.3333, 0.1233], ["C", 0.6667, 0.6667, 0.1233], ["C", 0.8333, 0.0, 0.1233], ["C", 0.6667, 0.1667, 0.1233], ["C", 0.8333, 0.5, 0.1233], ["C", 0.0, 0.8333, 0.1233], ["C", 0.0, 0.3333, 0.1233], ["Si", 0.1667, 0.6667, 0.1644], ["Si", 0.3333, 0.0, 0.1644], ["Si", 0.1667, 0.1667, 0.1644], ["Si", 0.3333, 0.5, 0.1644], ["Si", 0.5, 0.8333, 0.1644], ["Si", 0.5, 0.3333, 0.1644], ["Si", 0.6667, 0.6667, 0.1644], ["Si", 0.8333, 0.0, 0.1644], ["Si", 0.6667, 0.1667, 0.1644], ["Si", 0.8333, 0.5, 0.1644], ["Si", 0.0, 0.8333, 0.1644], ["Si", 0.0, 0.3333, 0.1644], ["C", 1.0, 0.5, 0.1779], ["C", 0.1667, 0.8333, 0.1779], ["C", 0.0, 0.0, 0.1779], ["C", 0.1667, 0.3333, 0.1779], ["C", 0.3333, 0.6667, 0.1779], ["C", 0.3333, 0.1667, 0.1779], ["C", 0.5, 0.5, 0.1779], ["C", 0.6667, 0.8333, 0.1779], ["C", 0.5, 1.0, 0.1779], ["C", 0.6667, 0.3333, 0.1779], ["C", 0.8333, 0.6667, 0.1779], ["C", 0.8333, 0.1667, 0.1779], ["Si", 1.0, 0.5, 0.2191], ["Si", 0.1667, 0.8333, 0.2191], ["Si", 0.0, 0.0, 0.2191], ["Si", 0.1667, 0.3333, 0.2191], ["Si", 0.3333, 0.6667, 0.2191], ["Si", 0.3333, 0.1667, 0.2191], ["Si", 0.5, 0.5, 0.2191], ["Si", 0.6667, 0.8333, 0.2191], ["Si", 0.5, 1.0, 0.2191], ["Si", 0.6667, 0.3333, 0.2191], ["Si", 0.8333, 0.6667, 0.2191], ["Si", 0.8333, 0.1667, 0.2191], ["C", 0.1667, 0.6667, 0.2329], ["C", 0.3333, 0.0, 0.2329], ["C", 0.1667, 0.1667, 0.2329], ["C", 0.3333, 0.5, 0.2329], ["C", 0.5, 0.8333, 0.2329], ["C", 0.5, 0.3333, 0.2329], ["C", 0.6667, 0.6667, 0.2329], ["C", 0.8333, 0.0, 0.2329], ["C", 0.6667, 0.1667, 0.2329], ["C", 0.8333, 0.5, 0.2329], ["C", 0.0, 0.8333, 0.2329], ["C", 0.0, 0.3333, 0.2329], ["H", 0.1667, 0.6667, 0.2562], ["H", 0.3333, 0.0, 0.2562], ["H", 0.1667, 0.1667, 0.2562], ["H", 0.3333, 0.5, 0.2562], ["H", 0.5, 0.8333, 0.2562], ["H", 0.5, 0.3333, 0.2562], ["H", 0.6667, 0.6667, 0.2562], ["H", 0.8333, 0.0, 0.2562], ["H", 0.6667, 0.1667, 0.2562], ["H", 0.8333, 0.5, 0.2562], ["H", 0.0, 0.8333, 0.2562], ["H", 0.0, 0.3333, 0.2562], ["O", 0.0997, 0.3443, 0.7124], ["La", 0.6757, 0.2925, 0.7969], ["La", 0.0867, 0.4247, 0.6599], ["N", 0.9595, 0.7356, 0.8459], ["N", 0.2063, 0.6029, 0.7579], ["O", 0.2097, 0.8649, 0.6305], ["O", 0.8472, 0.3927, 0.9098], ["O", 0.8346, 0.1927, 0.9625], ["O", 0.6007, 0.9926, 0.9061], ["La", 0.6446, 0.0404, 0.856], ["O", 0.3529, 0.1609, 0.9653], ["O", 0.5242, 0.3512, 0.9114], ["La", 0.6224, 0.2141, 0.931], ["La", 0.0264, 0.7625, 0.6617], ["La", 0.6321, 0.5083, 0.6641], ["La", 0.931, 0.4, 0.7392], ["O", 0.4767, 0.4646, 0.6302], ["La", 0.0591, 0.0962, 0.7239], ["N", 0.8386, 0.9869, 0.8454], ["O", 0.3001, 0.3886, 0.8826], ["O", 0.6423, 0.0238, 0.6891], ["O", 0.0096, 0.9993, 0.9613], ["N", 0.04, 0.9931, 0.6348], ["La", 0.2152, 0.9041, 0.8564], ["O", 0.2218, 0.6659, 0.6933], ["Hf", 0.8041, 0.786, 0.8602], ["O", 0.0173, 0.9718, 0.769], ["N", 0.8741, 0.8809, 0.7015], ["Hf", 0.2041, 0.7474, 0.73], ["N", 0.3622, 0.5918, 0.8083], ["La", 0.7252, 0.7318, 0.732], ["O", 0.1604, 0.3291, 0.9644], ["Hf", 0.6319, 0.0371, 0.7328], ["N", 0.161, 0.6442, 0.8977], ["O", 0.8576, 0.6701, 0.9645], ["Hf", 0.5516, 0.5799, 0.8088], ["N", 0.9341, 0.4572, 0.7904], ["La", 0.0782, 0.2098, 0.859], ["N", 0.397, 0.9496, 0.7368], ["La", 0.8386, 0.972, 0.6568], ["La", 0.9805, 0.7335, 0.7903], ["O", 0.6349, 0.052, 0.8027], ["Hf", 0.1325, 0.4608, 0.7998], ["O", 0.0209, 0.2099, 0.9078], ["O", 0.5091, 0.007, 0.9647], ["La", 0.3612, 0.8314, 0.9306], ["O", 0.2524, 0.999, 0.9056], ["O", 0.4996, 0.0073, 0.6326], ["Hf", 0.412, 0.1504, 0.7189], ["La", 0.4476, 0.7804, 0.6672], ["O", 0.0936, 0.259, 0.797], ["N", 0.177, 0.3072, 0.6346], ["O", 0.6279, 0.8139, 0.6325], ["O", 0.4077, 0.8561, 0.8459], ["O", 0.1002, 0.4459, 0.8437], ["N", 0.8272, 0.1866, 0.6383], ["La", 0.4096, 0.8367, 0.7911], ["O", 0.7419, 0.7175, 0.788], ["O", 0.228, 0.0474, 0.6943], ["La", 0.8348, 0.0072, 0.7904], ["O", 0.9891, 0.6731, 0.7346], ["La", 0.6546, 0.5803, 0.9349], ["O", 0.6804, 0.3737, 0.9668], ["O", 0.6604, 0.8125, 0.962], ["O", 0.3039, 0.6465, 0.9635], ["N", 0.5039, 0.3731, 0.807], ["O", 0.3128, 0.6409, 0.6315], ["O", 0.5157, 0.6205, 0.6991], ["La", 0.2593, 0.1588, 0.7913], ["N", 0.997, 0.5433, 0.6358], ["La", 0.4822, 0.3405, 0.8611], ["O", 0.6781, 0.2783, 0.8497], ["La", 0.3409, 0.6109, 0.8633], ["La", 0.8131, 0.0001, 0.9292], ["O", 0.4665, 0.4762, 0.965], ["O", 0.1805, 0.8242, 0.9654], ["O", 0.6439, 0.3254, 0.63], ["Hf", 0.6428, 0.1721, 0.6568], ["La", 0.0538, 0.4292, 0.9325], ["O", 0.6482, 0.2312, 0.744], ["La", 0.326, 0.4825, 0.7317], ["N", 0.5926, 0.616, 0.8517], ["La", 0.2726, 0.2464, 0.9306], ["O", 0.8493, 0.1421, 0.7456], ["N", 0.8151, 0.6784, 0.6357], ["N", 0.545, 0.257, 0.6849], ["N", 0.8221, 0.7979, 0.9041], ["La", 0.9309, 0.5051, 0.8654], ["O", 0.2475, 0.1398, 0.8443], ["La", 0.2735, 0.1635, 0.6477], ["La", 0.037, 0.8284, 0.9285], ["O", 0.6174, 0.8639, 0.7545], ["O", 0.2242, 0.8998, 0.8021], ["N", 0.3218, 0.2528, 0.7414]]}, "definitions": "The barrier for holes is the channel's valence edge less the insulator's, and that for electrons is the insulator's conduction edge less the channel's. By our own rule, the glass's valence edge passes over one filled level for every 20 anions, which in oxides usually puts it 0.2 to 0.7 eV under the highest, and with nitrogen can put it further. Its conduction edge passes over up to as many empty levels that are spread over fewer than ten atoms.", "run_times": ["r²SCAN and HSE06 on the channel's crystal (8 atoms): 8 s on 16 vCPUs (Intel Xeon).", "melt, quench and vibrations of the glass with PET-MAD, 6 runs (96 atoms): 1,266 to 2,135 s each on 4 vCPUs (AMD EPYC).", "r²SCAN relaxation of the glass in the DFT code, 6 runs (96 atoms): 408 to 1,377 s each on 16 vCPUs (Intel Xeon).", "levels of the glass in the DFT code, once with HSE06 and twice with dielectric-dependent PBE0, 6 runs (96 atoms): 496 to 1,705 s each on 16 vCPUs (Intel Xeon).", "melt and quench of the insulator on the channel with PET-MAD, 10 runs (262 atoms): 794 to 2,759 s each on 16 vCPUs (AMD EPYC, Intel Xeon).", "r²SCAN relaxation of the stack in the DFT code, 10 runs (358 atoms): 247 to 1,007 s each on 16 vCPUs (Intel Xeon)."]}